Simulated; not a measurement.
{"formula": "Sr2AcNpN4", "space_group": "P2/m", "property": "band gap", "method": {"name": "HSE06, without phonons or spin–orbit coupling", "program": "dft", "known_error": "We have no test on such magnets, and in our tests on four magnetic dioxides of actinides HSE06 missed the measured gap by 0.3 eV on average."}, "notes": ["Whether the gap is direct is judged in the zone of the magnetic cell, which is twice as large as the crystal's primitive cell and folds its bands.", "Spin–orbit coupling, which is left out, splits the 5f bands of neptunium, and may change this gap markedly.", "HSE06 with spin–orbit coupling isn't set up here for magnets.", "The remaining notes are on the crystal's structure and ground state.", "A partly filled 5f shell has several states in r²SCAN, and a calculation can end in one that is up to 0.1 eV per atom above the lowest, with another gap and another ranking of the magnetic orders.", "The ground state's moments on neptunium are the spins alone, without the orbital moments that spin–orbit coupling brings. The real moments on neptunium, and their order, may be quite different, or they may vanish.", "r²SCAN puts the filled 5f levels of neptunium too high and the empty ones too low, so the real gap may be much wider than r²SCAN's.", "The ground state's two gaps alone don't show whether spin–orbit coupling has inverted the bands.", "r²SCAN can choose the wrong magnetic order, or give one to a crystal that really has none."], "values": {"band_gap_eV": 1.17, "gap_type": "direct", "least_direct_gap_eV": 1.17, "band_gap_with_spin_orbit_eV": null}, "structure": {"cell": {"a": 6.384, "b": 3.733, "c": 6.463, "beta": 109.69}, "sites": [["Sr", "1a", 0, 0, 0], ["Sr", "1f", 0, 0.5, 0.5], ["Ac", "1e", 0.5, 0.5, 0], ["Np", "1g", 0.5, 0, 0.5], ["N", "2m", 0.3036, 0, 0.7059], ["N", "2n", 0.2761, 0.5, 0.2693]], "relaxed_in": "r²SCAN", "starting_structure": "a calculated one from the Alexandria database"}, "ground_state": {"method": "r²SCAN", "program": "dft", "energy_above_hull_meV_per_atom": 55, "band_gap_eV": 0.35, "band_gap_with_spin_orbit_eV": 0.18, "magnetic_order": "antiferromagnetic"}, "run_times": {"this_property": ["HSE06 single point with band energies, 2 runs (16 atoms, 30 k-points, bands at 7 k-points, spin-polarised): 9.2 to 14 min each on 32 vCPUs (Intel Xeon).", "PBEsol+U single point, 3 runs (16 atoms, 8 k-points, spin-polarised): 10 to 83 s each on 4 vCPUs (Intel Xeon), summing to 2.0 min.", "PBEsol+U search for the lowest filling of the orbitals (16 atoms, 8 k-points, spin-polarised, light settings): 64 s on 4 vCPUs (Intel Xeon).", "Together these used 13 vCPU-hours."]}}